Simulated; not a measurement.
{"formula": "Mg2Rh4SnGe", "space_group": "P4/mmm", "property": "orbital make-up of the electronic states", "method": {"name": "r²SCAN, with Löwdin's projections of the states", "program": "our DFT code", "known_error": "In our tests on 61 crystals, our DFT code and VASP agreed within 0.05 eV on a centre and 1 point on a share nine times in ten, but another choice of orbitals often changes a share by 10 to 60% of itself, and typically moves a centre by 0.1 eV, or by 0.3 for an early metal's d and 0.7 for a metal's p."}, "notes": ["Our DFT code projects the states on free atoms' orbitals, made orthogonal by Löwdin's method, and our own script averages over energy, so counts and shares are approximate.", "A shell's centre is the mean energy of the middle 80% of its filled states, over all its element's atoms, and its marks are the means around their 10% and 90% points. Its count includes its share of the bonds, so a formally empty shell has one too.", "Energies are from the Fermi level, and states are counted down to −12 eV, or −17 for Sn 5s, Sn 5p, Ge 4s and Ge 4p. A shell may have gaps between its marks, so its centre is a mean and needn't be a level. Weight in a distant band can pull a mark far out, and the centre too.", "Densities of states are of both spins, and are converged to about 5%, except beside narrow peaks and in dips. Those at the Fermi level are averaged over about 0.1 eV, so beside a steep edge they take in its tail.", "The rest of the states lies in shells that aren't named, such as most elements' outer s, or in no orbital, as between the atoms. Most metals' empty p shells aren't projected on, so their neighbours' counts and shares take in part of that weight.", "These states are calculated without spin–orbit coupling, which would split Sn 5p."], "values": {"filled_shells": {"Rh 4d": {"electrons_per_atom": 8.6, "centre_eV": -3.05, "lower_mark_eV": -5.1, "upper_mark_eV": -1.6}, "Sn 5s": {"electrons_per_atom": 1.3, "centre_eV": -9.18, "lower_mark_eV": -10.1, "upper_mark_eV": -4.5}, "Sn 5p": {"electrons_per_atom": 2.9, "centre_eV": -4.67, "lower_mark_eV": -6.5, "upper_mark_eV": -1.7}, "Ge 4s": {"electrons_per_atom": 1.4, "centre_eV": -10.17, "lower_mark_eV": -11.0, "upper_mark_eV": -5.9}, "Ge 4p": {"electrons_per_atom": 3.0, "centre_eV": -4.77, "lower_mark_eV": -6.5, "upper_mark_eV": -1.8}}, "states_at_the_fermi_level_per_eV_per_atom": 0.39, "mean_states_per_eV_per_atom_in_ranges_from_the_fermi_level": {"−1.5 to 0 eV": 0.26, "−0.3 to 0 eV": 0.22, "0 to 0.3 eV": 0.65, "0 to 1.5 eV": 0.48}, "shares_at_the_fermi_level_percent": {"Rh 4d": 68, "Sn 5p": 10, "Ge 4p": 10, "Ge 4s": 1, "Sn 5s": 1, "the rest": 11}, "states_at_the_fermi_level_per_eV_per_atom_of_its_element": {"Rh 4d": 0.52, "Sn 5s": 0.018, "Sn 5p": 0.32, "Ge 4s": 0.032, "Ge 4p": 0.3}}, "structure": {"cell": {"a": 4.35, "c": 6.211}, "sites": [["Mg", "1a", 0, 0, 0], ["Mg", "1d", 0.5, 0.5, 0.5], ["Rh", "4i", 0, 0.5, 0.2392], ["Sn", "1b", 0, 0, 0.5], ["Ge", "1c", 0.5, 0.5, 0]], "relaxed_in": "r²SCAN", "starting_structure": "a calculated one from the Open Quantum Materials Database"}, "ground_state": {"method": "r²SCAN", "program": "our DFT code", "energy_above_hull_meV_per_atom": 9, "magnetic_order": "none"}, "notes_on_the_results": {"notes": ["Within 1.5 eV of the Fermi level the density of states, per eV and atom and averaged over about 0.1 eV, is highest (0.74) at +0.25 eV. It stays above half of that from −0.03 to +1.03 eV. Within 1.5 eV of the Fermi level it is lowest (0.16) at −0.45 eV."]}, "run_times": {"this_property": ["Our DFT code, r²SCAN single point with density of states (8 atoms, 384 k-points, 2,475-point k-mesh for the density of states): 38 s on 4 vCPUs (AMD EPYC)."]}}